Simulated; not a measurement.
{"material": "amorphous SiO₂/largely crystalline HfO₂ with an oxide layer of 75% Pm and 25% Mg", "family": "dipole layers between amorphous silica and largely crystalline hafnia", "design": {"dopant": "Pm", "codopant": "Mg", "share": 25}, "added_cations_1e14_per_cm2": {"Mg": 1.81, "Pm": 5.44}, "method": "Learned potentials made this structure. NEP89 quenched the two films, and PET-MAD relaxed them, and then, with every mass set to 25 u, melted the middle of the stack at 5000 K, held it at 3200 K for 4.5 ps, cooled it to 1400 K in 9 ps and then to 100 K, and relaxed it. r²SCAN in our DFT code at 500 eV (PAW, Γ point, dipole correction) then relaxed it for up to 12 steps, towards 0.12 eV/Å. Atoms tagged 0 stayed where the potentials put them, and those tagged 2 moved as one body. The undoped stacks' and crystalline oxides' values were calculated beforehand in our DFT code, with the same PAW files. A threshold shift is the vacuum step of a blank, which is the same stack with a layer of HfO₂, less this stack's. The learned potential is poor for open 4f shells, so it melted La in place of Pm, and only the DFT relaxation tells the two apart. There Pm is trivalent, with its 4f electrons held in the core, so their levels are left out of the gap.", "check_against_measurements": "This method missed its check: for six elements, differences between mean shifts were 0.32 V off, where 0.25 was allowed and predicting no change gives 0.44. That supports a large change's direction, and not its size. The other quantities are unchecked. No measured shift was compared for Pm.", "limits": "There is no silicon channel, gate metal or fixed charge, and the layer was put at the interface by hand. The potentials have no explicit long-range electrostatics. PET-MAD's energies favour large dipoles more than r²SCAN's do, so it probably exaggerates differences between layers. The slab's free faces can set its gap. The melt's height is fixed by an assumed volume for each oxide, which the added thickness mostly repeats.", "note": "This is one small glass. Its step scatters from glass to glass by 0.6 to 1.2 V, depending on the layer, so only the mean of many is a prediction. A state's shares are as our DFT code divides it among the atoms, and another division would give other shares.", "caution": "Some of these results are doubtful; see the notes after them.", "zero_of_the_shifts": "The blank only adds HfO₂ to HfO₂, which should shift nothing, yet its vacuum step lies 0.26 ± 0.05 V from that of the stack with no layer, for an unknown cause. So the zero of these shifts is unsure by about that much, and those from the blank were mostly more negative than the measured ones.", "threshold_shift_of_all_cells_V": {"mean": -0.619, "standard_error": 0.078, "cells": 128, "mean_from_the_stack_with_no_layer": -0.355}, "r2SCAN": {"vacuum_step_hafnia_less_silica_eV": 0.08, "slab_gap_eV": 3.887, "highest_filled_state_shares": {"O": 0.95, "Si": 0.0, "Hf": 0.05, "Pm": 0.0, "Mg": 0.0}, "lowest_empty_state_shares": {"O": 0.63, "Si": 0.16, "Hf": 0.1, "Pm": 0.09, "Mg": 0.01}, "threshold_shift_V": -1.502, "largest_force_left_eV_per_angstrom": 0.902, "dopants": {"Mg": {"effective_coordination_number": 3.98, "oxygen_bond_angstrom": 1.977, "share_of_its_oxygens_on_Si": 0.5, "share_of_its_oxygens_on_Hf": 0.38}, "Pm": {"effective_coordination_number": 5.17, "oxygen_bond_angstrom": 2.372, "share_of_its_oxygens_on_Si": 0.48, "share_of_its_oxygens_on_Hf": 0.52}}, "Si_O_Si_bridges": 39, "oxygens_on_one_Si": 17, "O_O_bonds": 0}, "structure_from_the_learned_potentials": {"cell_angstrom": [10.5, 10.5, 29.0], "elements": "O O Si O O O O O O Si Si O Si Si Si O O O Si O O O Si O O O Si Si O O Si O O O Si O Si O O Si O O O O O Si O Si O Si Si O O Si Si Si O O O O O Si O O O O Si Si O O O O Hf Hf O Hf O O Hf O Hf O O Hf Hf O Hf O Hf O O O O O O Hf O O O O O Hf O Hf O O Hf Hf O O Hf O O O O O O O O O Hf O O O O Hf O O Hf Hf Hf O O Hf O Hf Hf O O O O O Hf O O O Pm Pm O O Pm Mg O Pm O O Pm Mg O Pm O O O", "tags": "1000010001111101010001000001111010010001110111011001110010010001001010101112121211112221212222111111221111212121222121221211221211112222222211221111111111111111111", "positions_angstrom": [[5.374, 4.419, 10.103], [2.27, 1.735, 8.326], [4.449, 5.534, 6.128], [8.019, 7.15, 5.136], [8.524, 3.012, 6.36], [9.517, 5.235, 10.577], [5.318, 6.712, 5.387], [0.569, 9.319, 8.576], [6.514, 10.289, 7.626], [2.655, 0.943, 9.67], [6.732, 5.479, 13.875], [5.581, 8.654, 9.48], [0.272, 1.369, 11.703], [2.854, 0.481, 16.988], [6.81, 8.898, 8.443], [7.925, 8.729, 12.413], [5.598, 1.404, 5.763], [8.309, 9.034, 9.081], [6.651, 0.181, 6.028], [6.735, 7.722, 7.334], [9.37, 0.597, 7.779], [3.434, 1.907, 16.506], [8.494, 4.187, 7.473], [1.124, 5.967, 8.251], [9.398, 8.479, 6.827], [2.342, 7.92, 7.105], [1.857, 1.486, 6.738], [9.333, 3.717, 10.134], [3.999, 1.41, 10.398], [3.217, 7.176, 9.441], [9.046, 9.773, 12.949], [7.057, 4.287, 8.173], [3.092, 3.159, 12.203], [2.818, 5.676, 6.034], [5.484, 4.293, 8.518], [10.32, 2.646, 10.821], [4.62, 2.615, 6.261], [8.17, 0.663, 5.591], [8.886, 5.684, 7.057], [3.995, 8.54, 9.781], [5.944, 6.921, 14.084], [3.794, 8.904, 11.307], [1.88, 10.378, 6.506], [3.358, 5.811, 12.482], [9.577, 0.256, 11.748], [1.8, 6.269, 9.728], [4.791, 5.529, 7.724], [2.37, 4.628, 11.983], [4.415, 0.914, 13.038], [1.972, 9.331, 7.74], [1.638, 6.504, 6.785], [7.799, 3.305, 10.592], [0.67, 1.776, 13.192], [6.471, 3.963, 11.232], [9.27, 1.555, 6.456], [6.573, 7.714, 5.714], [1.084, 7.159, 10.871], [0.367, 1.914, 6.179], [4.869, 4.063, 5.528], [5.713, 2.766, 12.022], [4.868, 2.918, 7.862], [9.285, 6.987, 6.174], [3.149, 9.836, 8.732], [8.462, 0.104, 14.231], [9.59, 3.572, 8.501], [6.321, 9.27, 5.241], [4.246, 2.043, 11.918], [9.541, 9.507, 8.083], [1.502, 0.701, 10.744], [3.066, 2.214, 5.941], [2.18, 4.819, 10.353], [0.346, 6.641, 5.783], [4.697, 10.034, 19.77], [5.486, 8.988, 16.749], [10.468, 0.668, 20.18], [3.139, 0.714, 22.327], [6.862, 4.066, 18.356], [8.389, 9.806, 21.848], [5.197, 4.353, 19.624], [6.638, 7.401, 23.862], [8.709, 0.142, 16.275], [5.246, 2.428, 19.333], [8.943, 3.019, 19.212], [1.418, 9.781, 19.776], [10.138, 5.962, 22.338], [3.135, 4.588, 23.812], [8.392, 3.297, 23.435], [2.373, 10.069, 15.782], [4.89, 8.549, 23.432], [4.224, 10.318, 17.709], [1.39, 7.078, 22.046], [4.887, 1.832, 22.042], [4.889, 7.08, 22.044], [3.137, 9.838, 23.795], [0.843, 6.951, 15.688], [8.429, 5.122, 19.194], [10.073, 9.142, 16.344], [1.51, 3.265, 18.71], [8.34, 5.466, 14.152], [6.627, 5.745, 20.204], [10.137, 7.4, 23.861], [3.139, 5.961, 22.338], [3.251, 5.632, 20.206], [10.422, 1.866, 18.495], [5.766, 4.362, 14.586], [8.46, 6.926, 18.249], [6.638, 5.964, 22.335], [10.392, 7.122, 17.497], [10.143, 2.147, 23.855], [0.054, 8.515, 19.03], [8.389, 8.552, 23.433], [5.499, 8.332, 18.871], [8.394, 4.556, 21.855], [1.393, 1.832, 22.036], [1.384, 9.804, 21.848], [2.272, 4.195, 15.553], [6.641, 9.844, 23.804], [6.934, 1.544, 16.666], [4.894, 9.805, 21.849], [10.144, 4.59, 23.813], [1.273, 5.045, 19.563], [3.139, 2.144, 23.862], [6.58, 0.35, 20.007], [10.097, 5.791, 20.302], [4.884, 4.554, 21.856], [4.888, 3.297, 23.437], [5.456, 9.992, 15.068], [6.639, 4.591, 23.806], [1.128, 8.748, 14.948], [3.743, 6.983, 18.625], [7.134, 2.02, 18.601], [4.203, 7.45, 16.692], [8.387, 7.081, 22.044], [10.141, 0.713, 22.328], [6.639, 2.15, 23.858], [1.389, 8.548, 23.433], [6.639, 0.715, 22.33], [3.141, 7.398, 23.864], [10.138, 9.842, 23.803], [8.39, 1.832, 22.042], [1.627, 0.498, 18.074], [3.084, 0.566, 20.268], [1.392, 3.296, 23.434], [1.389, 4.552, 21.853], [10.198, 5.12, 17.913], [10.063, 1.779, 16.474], [5.342, 2.01, 15.025], [8.159, 8.966, 19.43], [1.785, 6.569, 18.276], [8.714, 0.565, 18.329], [9.549, 6.515, 12.355], [2.895, 3.59, 17.289], [4.174, 4.965, 17.992], [0.357, 3.458, 14.737], [2.74, 8.052, 13.947], [10.356, 8.831, 13.361], [3.593, 5.978, 14.886], [2.546, 7.604, 12.119], [3.078, 8.561, 19.702], [5.604, 9.052, 13.047], [6.754, 5.223, 12.197], [0.98, 4.801, 12.832], [7.402, 9.215, 17.02]]}, "structure_after_r2SCAN": {"cell_angstrom": [10.5, 10.5, 29.0], "elements": "O O Si O O O O O O Si Si O Si Si Si O O O Si O O O Si O O O Si Si O O Si O O O Si O Si O O Si O O O O O Si O Si O Si Si O O Si Si Si O O O O O Si O O O O Si Si O O O O Hf Hf O Hf O O Hf O Hf O O Hf Hf O Hf O Hf O O O O O O Hf O O O O O Hf O Hf O O Hf Hf O O Hf O O O O O O O O O Hf O O O O Hf O O Hf Hf Hf O O Hf O Hf Hf O O O O O Hf O O O Pm Pm O O Pm Mg O Pm O O Pm Mg O Pm O O O", "tags": "1000010001111101010001000001111010010001110111011001110010010001001010101112121211112221212222111111221111212121222121221211221211112222222211221111111111111111111", "positions_angstrom": [[5.411, 4.398, 10.108], [2.27, 1.735, 8.326], [4.449, 5.534, 6.128], [8.019, 7.15, 5.136], [8.524, 3.012, 6.36], [9.543, 5.156, 10.531], [5.318, 6.712, 5.387], [0.569, 9.319, 8.576], [6.514, 10.289, 7.626], [2.754, 0.956, 9.647], [6.864, 5.467, 13.83], [5.57, 8.634, 9.449], [0.376, 1.269, 11.643], [3.462, 0.425, 16.819], [6.81, 8.898, 8.443], [8.299, 8.455, 12.418], [5.598, 1.404, 5.763], [8.306, 9.038, 9.072], [6.651, 0.181, 6.028], [6.735, 7.722, 7.334], [9.37, 0.597, 7.779], [4.073, 1.853, 16.357], [8.494, 4.187, 7.473], [1.124, 5.967, 8.251], [9.398, 8.479, 6.827], [2.342, 7.92, 7.105], [1.857, 1.486, 6.738], [9.348, 3.633, 10.137], [4.118, 1.397, 10.365], [3.227, 7.157, 9.421], [9.424, 9.503, 12.839], [7.057, 4.287, 8.173], [3.141, 3.127, 12.153], [2.818, 5.676, 6.034], [5.484, 4.293, 8.518], [10.316, 2.534, 10.802], [4.62, 2.615, 6.261], [8.17, 0.663, 5.591], [8.886, 5.684, 7.057], [3.99, 8.525, 9.76], [6.035, 6.888, 14.0], [3.774, 8.923, 11.257], [1.88, 10.378, 6.506], [3.303, 5.814, 12.49], [9.813, 0.037, 11.642], [1.819, 6.235, 9.722], [4.791, 5.529, 7.724], [2.405, 4.592, 11.962], [4.494, 0.884, 13.029], [1.972, 9.331, 7.74], [1.638, 6.504, 6.785], [7.811, 3.211, 10.568], [0.824, 1.652, 13.119], [6.522, 3.934, 11.225], [9.27, 1.555, 6.456], [6.573, 7.714, 5.714], [1.09, 7.095, 10.856], [0.367, 1.914, 6.179], [4.869, 4.063, 5.528], [5.758, 2.773, 12.074], [4.868, 2.918, 7.862], [9.285, 6.987, 6.174], [3.149, 9.836, 8.732], [9.009, -0.105, 14.122], [9.59, 3.572, 8.501], [6.321, 9.27, 5.241], [4.309, 2.014, 11.917], [9.541, 9.507, 8.083], [1.628, 0.673, 10.711], [3.066, 2.214, 5.941], [2.222, 4.784, 10.327], [0.346, 6.641, 5.783], [5.319, 9.923, 19.581], [6.04, 8.863, 16.558], [11.066, 0.595, 19.994], [3.762, 0.6, 22.136], [7.451, 4.007, 18.132], [9.012, 9.692, 21.657], [5.793, 4.273, 19.434], [7.26, 7.287, 23.671], [9.197, 0.077, 16.106], [5.867, 2.351, 19.144], [9.533, 2.963, 18.994], [2.045, 9.718, 19.601], [10.761, 5.848, 22.147], [3.758, 4.474, 23.621], [9.015, 3.183, 23.244], [2.875, 10.122, 15.574], [5.513, 8.435, 23.242], [4.793, 10.207, 17.519], [2.013, 6.964, 21.855], [5.51, 1.719, 21.851], [5.512, 6.966, 21.853], [3.759, 9.724, 23.604], [1.665, 6.985, 15.6], [9.02, 5.067, 18.979], [10.605, 9.047, 16.197], [2.067, 3.201, 18.5], [8.456, 5.474, 14.143], [7.232, 5.641, 20.018], [10.76, 7.286, 23.67], [3.762, 5.847, 22.148], [3.869, 5.52, 20.032], [11.005, 1.781, 18.317], [5.947, 4.312, 14.534], [9.065, 6.933, 18.144], [7.261, 5.85, 22.144], [11.005, 7.08, 17.372], [10.765, 2.034, 23.664], [0.641, 8.483, 18.871], [9.012, 8.438, 23.242], [6.081, 8.224, 18.652], [9.017, 4.442, 21.664], [2.016, 1.718, 21.845], [2.007, 9.69, 21.657], [2.706, 4.097, 15.38], [7.264, 9.73, 23.614], [7.516, 1.535, 16.414], [5.517, 9.691, 21.658], [10.766, 4.476, 23.622], [1.901, 4.94, 19.418], [3.762, 2.03, 23.671], [7.194, 0.244, 19.804], [10.71, 5.671, 20.093], [5.507, 4.44, 21.665], [5.511, 3.183, 23.246], [5.929, 10.001, 14.946], [7.262, 4.477, 23.616], [1.611, 8.792, 14.825], [4.336, 6.906, 18.458], [7.726, 1.977, 18.382], [4.638, 7.399, 16.534], [9.01, 6.967, 21.853], [10.764, 0.599, 22.138], [7.262, 2.037, 23.667], [2.012, 8.434, 23.242], [7.262, 0.601, 22.139], [3.764, 7.284, 23.673], [10.761, 9.728, 23.612], [9.013, 1.718, 21.851], [2.24, 0.454, 17.906], [3.719, 0.477, 20.075], [2.014, 3.183, 23.243], [2.012, 4.439, 21.662], [10.729, 5.08, 17.64], [10.614, 1.684, 16.29], [5.792, 1.944, 14.859], [8.8, 8.976, 19.23], [2.358, 6.482, 18.164], [9.293, 0.505, 18.154], [9.667, 6.284, 12.375], [3.458, 3.544, 17.078], [4.74, 4.881, 17.817], [0.819, 3.257, 14.691], [3.308, 8.195, 13.788], [10.835, 8.616, 13.191], [3.818, 6.016, 14.794], [2.484, 7.657, 12.103], [3.666, 8.474, 19.525], [5.412, 8.957, 13.088], [6.914, 5.19, 12.153], [0.993, 4.68, 12.787], [7.933, 9.19, 16.894]]}, "notes_on_the_results": {"known_limit": "Where our DFT code holds a lanthanide's 4f shell in the core, it uses pslibrary's PAW files with an added f projector. That projector was set by agreement with VASP, so a repeat in VASP isn't wholly independent. "}, "run_times": ["melt and quench of 2 cells with the learned potential PET-MAD, 64 runs (163 atoms): 2,687 to 6,973 s each on 4 vCPUs (AMD EPYC, Intel Xeon).", "r²SCAN relaxation in our DFT code, 128 runs (163 atoms): 160 to 1,145 s each on 16 vCPUs (AMD EPYC, Intel Xeon).", "HSE06 single point in our DFT code, 4 runs (163 atoms): 549 to 961 s each on 16 vCPUs (AMD EPYC, Intel Xeon)."]}